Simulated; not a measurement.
{"formula": "Fr2KYBr6", "space_group": "Fm-3m", "property": "band gap", "method": {"name": "HSE06, without phonons or spin–orbit coupling, but for the values that name the coupling", "program": "dft"}, "notes": ["The change that spin–orbit coupling makes to the gap is from HSE06 made self-consistent with it.", "The remaining notes are on the crystal's structure and ground state.", "Nearly all the compounds of Fr from which the hull is built are copies of like elements' compounds, so a missing competing phase is likelier than usual."], "structure": {"cell": {"a": 11.661}, "sites": [["Fr", "8c", 0.25, 0.25, 0.25], ["K", "4a", 0, 0, 0], ["Y", "4b", 0.5, 0.5, 0.5], ["Br", "24e", 0.2627, 0, 0]], "relaxed_in": "r²SCAN+rVV10", "starting_structure": "a guess, made by putting other elements into another crystal's structure, with its cell estimated from like compounds, by learned potentials and a fit to DFT's volumes"}, "values": {"band_gap_eV": 5.4, "gap_type": "direct", "valence_top_at": "Γ", "conduction_bottom_at": "Γ", "least_direct_gap_eV": 5.4, "band_gap_with_spin_orbit_eV": 5.29, "least_direct_gap_with_spin_orbit_eV": 5.29}, "ground_state": {"method": "r²SCAN+rVV10", "program": "dft", "energy_above_hull_meV_per_atom": 4, "band_gap_eV": 4.84, "band_gap_with_spin_orbit_eV": 4.74, "magnetic_order": "none"}, "notes_on_the_results": {"on_the_method": {"known_error": "In our tests on ten ionic halides to which it gave 4 to 6 eV, HSE06 was 1.1 to 2.6 eV narrower than the measured band gap."}}, "run_times": {"this_property": ["HSE06 single point with band energies (10 atoms, 16 k-points, bands at 2 k-points): 8 s on 16 vCPUs (Intel Xeon).", "HSE06 single point (10 atoms, 2×2×2 k-mesh): 9 s on 16 vCPUs (Intel Xeon).", "HSE06+SOC single point (10 atoms, 2×2×2 k-mesh): 89 s on 32 vCPUs (Intel Xeon).", "Together these used 52 vCPU-minutes."]}}